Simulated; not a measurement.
{"formula": "Ti2Pd2InBi", "space_group": "I-42d", "property": "surface energy and band edges", "of": {"face": "(0 0 1)", "termination": "half a plane of Pd, with Ti2InBi at 1.56 Å beneath it as cut"}, "method": {"name": "r²SCAN on a slab, with HSE06 for the band edges that are marked so", "program": "dft", "known_error": "In our tests on ten faces, ionisation energies were on average 0.4 eV off in HSE06 and 0.8 in r²SCAN, and up to 1.1 and 1.7 too low (MgO), and seven faces' affinities 0.3 and 0.4 eV off on average, and up to 0.9 and 1.2; the surface energy is untested."}, "notes": ["The band edges given are the crystal's own.", "The surface stress is rough: in our test on one face of a metal, it went from 0.8 to 1.9 N/m with the mesh and the thickness.", "The cut leaves half of one plane on each side, and a face that ends in a whole plane can have very different values.", "The slab is bare and stoichiometric. A learned potential (PET-OMat) chose its cut and starting positions, from which r²SCAN relaxed it, with its middle held. A reconstruction may have been missed.", "The remaining notes are on the crystal's structure and ground state.", "Without spin–orbit coupling, the gap in r²SCAN of a compound of Pb, Bi or Po can be far wider than the real one, as it is in PbTe and Bi₂Te₃."], "caution": "Some of these results are doubtful; see the notes after them.", "values": {"surface_energy_J_per_m2": 1.5, "ionisation_energy_eV": 4.26, "electron_affinity_eV": 3.78, "ionisation_energy_hse06_eV": 4.35, "electron_affinity_hse06_eV": 3.7, "work_function_eV": 3.88, "gap_at_face_eV": 0.0, "tensile_surface_stress_averaged_over_directions_N_per_m": 1.9, "outer_atoms_move_out_from_slab_middle_A": {"Pd": -0.27}}, "structure": {"cell": {"a": 6.236, "c": 12.52}, "sites": [["Ti", "8c", 0, 0, 0.2439], ["Pd", "8d", 0.2456, 0.25, 0.125], ["In", "4a", 0, 0, 0], ["Bi", "4b", 0, 0, 0.5]], "relaxed_in": "r²SCAN", "starting_structure": "a calculated one from the Open Quantum Materials Database", "slab": {"atoms": 36, "thickness_A": 18.8, "surface_cell": {"a": 6.24, "b": 6.24, "gamma": 90.0}}}, "ground_state": {"method": "r²SCAN", "program": "dft", "energy_above_hull_meV_per_atom": 31, "magnetic_order": "none"}, "notes_on_the_results": {"notes": ["The face has states of its own at the Fermi level. Moments or a larger reconstruction could open a gap and lower the energy.", "HSE06 was run on a mesh that is coarse for a slab with no gap, so its band edges are less sure.", "The cut breaks 10.3 Ti–Pd (2.64 to 2.76 Å), 5.1 Pd–Bi (2.72 Å), 5.1 Pd–In (2.69 Å), 5.1 Ti–Bi (3.21 Å) and 5.1 Ti–In (3.05 Å) bonds per nm², for the two new faces together.", "The values leave out spin–orbit coupling, which takes the crystal's gap from 0.48 to 0.46 eV, and can move both band edges."]}, "run_times": {"this_property": ["The learned potential PET-OMat, first guess at the structure, which DFT may not use (12 atoms): 12 s on 4 vCPUs (AMD EPYC).", "The learned potential PET-OMat, screening and relaxations of candidate slabs, 3 runs (at most 128 atoms): from 53 s (1 face) to 4.1 min (13 faces) on 16 vCPUs, summing to 6.4 min.", "r²SCAN single point, 22 runs: from 25 s (48 atoms, 6 k-points, cell with vacuum) to 11 min (72 atoms, 40 k-points, cell with vacuum) on 16 vCPUs (Intel Xeon), summing to 59 min.", "r²SCAN single point, 2 runs (144 atoms, 20 k-points, cell with vacuum): 10 to 13 min each on 32 vCPUs (Intel Xeon).", "r²SCAN single point, 4 runs: from 54 s (24 atoms, 9 k-points, cell with vacuum) to 3.3 min (24 atoms, 105 k-points) on 4 vCPUs (Intel Xeon), summing to 6.8 min.", "r²SCAN relaxation in a fixed cell, 12 runs (cell with vacuum): from 23 s (24 atoms, 12 k-points, 6 steps) to 17 min (96 atoms, 12 k-points, 8 steps) on 16 vCPUs, summing to 49 min.", "r²SCAN relaxation in a fixed cell (144 atoms, 12 k-points, cell with vacuum, 6 steps): 19 min on 32 vCPUs (Intel Xeon).", "HSE06 single point with band energies (12 atoms, 75 k-points, bands at 2 k-points): 50 s on 16 vCPUs (Intel Xeon).", "r²SCAN single point with band energies (12 atoms, 75 k-points, bands at 1 k-point): 21 s on 4 vCPUs (Intel Xeon).", "r²SCAN single point with band energies (144 atoms, 20 k-points, bands at 14 k-points, cell with vacuum): 19 min on 32 vCPUs (Intel Xeon).", "r²SCAN single point with band energies, 3 runs (cell with vacuum): from 58 s (36 atoms, 81 k-points, bands at 16 k-points) to 4.7 min (72 atoms, 15 k-points, bands at 14 k-points) on 16 vCPUs, summing to 7.1 min.", "HSE06 single point, 4 runs (cell with vacuum): from 98 s (24 atoms, 9 k-points) to 8.1 min (48 atoms, 6 k-points) on 16 vCPUs (Intel Xeon), summing to 20 min.", "Together these used 71 vCPU-hours.", "These runs were for 5 cuts of its faces together."]}}